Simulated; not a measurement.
{"formula": "Sr3Ag2", "space_group": "R-3", "property": "optical response and colour of a metal", "method": {"name": "r²SCAN", "program": "dft", "known_error": "In our tests on 21 metals, its reflectance near 633 nm missed the measured one by 4 percentage points in the median, but by 19 to 28 in copper, TiN and AuAl₂, and in an earlier test by 38 in VN."}, "notes": ["The spectrum is that of independent particles, without local fields or spin–orbit coupling. The free electrons' damping isn't calculated, but taken as 0.1 eV. The transitions between bands are smeared by 0.1 eV, and their lifetimes, which would smooth peaks and dips, are left out.", "A reflectance is a flat surface's at normal incidence, and the colour is that of its mirror reflection in daylight. They and ε are means over polarisations. The film is free-standing and has that mean ε, and the sunlight is AM1.5G. The sphere is far smaller than the wavelength, and a value for a range is a mean over photon energy.", "r²SCAN puts the filled d bands of Ag too high, so any transitions from them begin too low, in a true metal by some tenths of an eV.", "The lowest plasmon is taken as the first energy at which ε₁ rises through zero with an ε₂ under 2, or under 5 if that zero is sharp. The strongest peak of energy loss can lie far higher."], "caution": "The crystal's structure or ground state is in some doubt; see the notes after the results.", "structure": {"cell": {"a": 10.006, "c": 18.578}, "sites": [["Sr", "3a", 0, 0, 0], ["Sr", "6c", 0, 0, 0.2067], ["Sr", "18f", 0.0191, 0.2598, 0.5943], ["Ag", "18f", 0.0259, 0.6006, 0.5618]], "relaxed_in": "r²SCAN", "starting_structure": "a measured one from the Crystallography Open Database"}, "values": {"unscreened_plasma_energy_of_free_electrons_eV": 2.52, "least_unscreened_plasma_energy_over_polarisations_eV": 2.32, "polarisation_of_plasmon_and_onset": "along c", "lowest_plasmon_eV": 4.39, "interband_onset_eV": null, "width_of_clear_window_above_plasmon_eV": 0.0, "reflectance_percent": {"450 nm": 59, "550 nm": 62, "633 nm": 69, "650 nm": 69}, "permittivity_at_633_nm": {"ε1": -8.8, "ε2": 7.3}, "interband_ε2": {"0.5 eV": 70, "0.75 eV": 45, "1 eV": 26, "1.25 eV": 19, "1.5 eV": 14, "2 eV": 6.7, "3 eV": 3.1, "5 eV": 1.9}, "plasmonic_quality_−ε1/ε2_at_633_nm": 1.2, "colour_CIELAB": {"L*": 83, "a*": 5, "b*": 4, "C*": 6}, "sunlight_absorbed_by_an_opaque_piece_percent": 32, "daylight_through_a_10_nm_film_percent": 52, "width_of_hyperbolic_range_eV": 0.0, "absorption_of_a_small_sphere_in_water_um2_per_um3": {"400 to 700 nm": 52, "700 to 1350 nm": 6.6}, "mean_interband_ε2_from_800_to_2500_nm": 32}, "ground_state": {"method": "r²SCAN", "program": "dft", "energy_above_hull_meV_per_atom": 0, "magnetic_order": "none"}, "notes_on_the_results": {"notes": ["The free electrons' plasma energy is 2.52 eV (2.3 across c and 2.9 along c). The plasmon is given for light polarised along c, where the crystal conducts best. With the transitions between bands, the lowest plasmon lies at 4.39 eV, where that polarisation's ε₁ rises through zero and ε₂, with the free electrons' part, is 1.3. By axis, the lowest plasmons are: 4.34 eV across c and 4.39 eV along c.", "Up to 8 eV, the mean ε₂ of the transitions between bands has a local peak of 2.9 at 5.8 eV. For light polarised along c, the ε₂ of the transitions between bands is already over 1 at 0.3 eV, the lowest energy that is looked at, so no onset is given. It is over 1 at the plasmon, so no clear window, in which it would stay under 1, opens there.", "Between 0.5 and 5 eV, a small sphere of it in water absorbs with its most prominent peak at 3.46 eV, where its cross-section for each volume is 130 μm² per μm³ and ε is −2.5 + 2.1i for the polarisation that absorbs most. The sphere's plasmon needs ε₁ near −3.5 and a small ε₂.", "From 5.84 eV to 6.03 eV, ε₁ is negative for one polarisation and positive for another, and that is the widest of several such stretches. But to count as hyperbolic it has to be larger in size than ε₂ in both, and no such range is 0.05 eV wide. Within that stretch it comes nearest at 5.95 eV, where ε is 0.12 + 2.9i across c and −0.10 + 2.6i along c.", "The remaining notes are on the crystal's structure and ground state.", "Learned potentials relaxed some other structures of this formula and put them higher, and DFT didn't calculate them, so one may still be lower."]}, "run_times": {"this_property": ["r²SCAN single point with independent-particle optics (15 atoms, 5×5×5 k-mesh, 187 empty bands): 15 min on 16 vCPUs (AMD EPYC)."]}}